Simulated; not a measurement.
{"material": "amorphous Be₀.₈Si₀.₂O₁.₂ on monolayer WS₂", "family": "amorphous insulators on monolayer channels", "design": {"channel": "WS2", "host": "Be", "guest": "Si", "share": 0.2, "nitrogen": 0}, "what": "one periodic stack of amorphous Be₀.₈Si₀.₂O₁.₂ and monolayer WS₂, with two interfaces", "formula": "Be56W12H8O88S24Si14", "method": "A stack is periodic, with one perfect trigonal prismatic sheet of 12 formula units between the two faces of a film of the insulator. The film was melted and quenched alone by the learned potential PET-MAD, with every mass set to 25 u, and four hydrogens on each face, which extra anions balance (two H₂O in an oxide). Restraints kept it within 21 Å, the anions apart, and each hydrogen on an anion near its face. That potential, with D3's dispersion, laid the sheet on the film and set the stack's height. Then r²SCAN+rVV10 relaxed its atoms for up to about eight steps at Γ, and r²SCAN at one other k-point lined up the sheet and the film's middle by the potentials at their atoms. The insulator's edges are medians over 6 cells of the glass alone, which PET-MAD quenched and r²SCAN relaxed. They are from PBE0 with 1/ε∞ of exact exchange, in one snapshot of PET-MAD's zero-point and 300 K vibrations. The sheet is cut from the 2H crystal, as r²SCAN+rVV10 relaxes that. Its edges are the free sheet's in HSE06, each moved as spin–orbit coupling moves r²SCAN's. The code is our DFT code, but for the crystal, the spin–orbit shifts and the glass's ε∞, which are VASP's.", "check_against_measurements": {"summary": "This method failed its check, against 20 barriers for holes by photoemission on MoS₂ and WS₂ of one or more layers. A change of insulator was 1.31 eV off (root mean square), where 0.5 was allowed and predicting no change gives 1.28. The values were 1.0 eV off, and the worst, one each of TiO₂ and ZnO, 2.5 eV. Three changes of channel on silica were 0.95 eV off, against 0.57. Six conduction edges by internal photoemission were from 0.4 eV too low to 1.4 eV too high. These figures are from before hydrogen was tethered to the anions in the melt. The channel's gap, which the barrier for electrons subtracts, is unchecked, as are the density, the permittivity and the bonds.", "properties": {}}, "caveats": ["The barriers rest on the dipoles of the film's faces, which the potential and the assumed amount of hydrogen set, and the standard errors leave that out. The potential feels no long-range field, and nothing keeps a film unpolarised. So a stack's barriers are for the film's middle, between faces whose own can differ by 2 eV. An insulator that is grown on a sheet may meet it quite differently, and its screening of the sheet's gap isn't included.", "A stack has a gap if r²SCAN gives it over 0.3 eV at its one k-point. The others are averaged in, and the mean is unsound if they are the majority.", "By our own rule, a cell is partly crystallised if its cations' strongest Bragg peak is over half a perfect crystal's. Glassy ones have 0.15 to 0.4 of it, and some lie between.", "The hybrid's gaps of these glasses can miss those of real films by about 2 eV either way. Silica's is 9.9 eV against a measured 8.9 (Afanas'ev and Stesmans, 2000).", "The quick quench leaves defects in some films, such as molecules of water, or silicon with under four anions."], "this_stack": {"electron_barrier_ev": 3.751, "hole_barrier_ev": 2.513, "r2scan_gap_at_one_k_point_ev": 1.489}, "mean_of_all_stacks": {"electron_barrier_ev": 2.983, "hole_barrier_ev": 3.281, "percent_with_a_gap": 100.0}, "partly_crystallised": false, "strongest_bragg_peak_of_the_cations": 0.157, "closest_pair_across_without_hydrogen": {"atoms": "S–Be", "angstrom": 2.36}, "hydrogens_on_no_anion": 0, "oxygens_with_two_or_more_hydrogens": 0, "silicons_with_under_four_anions": 0, "quench_ps": 14.7, "structure_from_learned_potential": {"lattice_angstrom": [[10.97, 0.0, 0.0], [-5.485, 9.5, 0.0], [0.0, 0.0, 27.23]], "sites_fractional": [["W", 0.1717, 0.679, 0.0539], ["S", 0.8393, 0.3468, 0.9958], ["S", 0.8392, 0.3464, 0.1106], ["W", 0.3411, 0.0136, 0.0531], ["S", 0.0063, 0.6798, 0.9962], ["S", 0.0054, 0.68, 0.1108], ["W", 0.1727, 0.1824, 0.0524], ["S", 0.8392, 0.8461, 0.9959], ["S", 0.8398, 0.8474, 0.1108], ["W", 0.3394, 0.5129, 0.0533], ["S", 0.0052, 0.1799, 0.9954], ["S", 0.0063, 0.1799, 0.1103], ["W", 0.5061, 0.8459, 0.0533], ["S", 0.1727, 0.5137, 0.9962], ["S", 0.1724, 0.5128, 0.1109], ["W", 0.5058, 0.3463, 0.0533], ["S", 0.1726, 0.0128, 0.9959], ["S", 0.1736, 0.0161, 0.108], ["W", 0.6726, 0.6799, 0.0534], ["S", 0.3403, 0.3475, 0.9954], ["S", 0.3385, 0.346, 0.1105], ["W", 0.8394, 0.0131, 0.0531], ["S", 0.5059, 0.6798, 0.9959], ["S", 0.5058, 0.6802, 0.1107], ["W", 0.6724, 0.1801, 0.0532], ["S", 0.3373, 0.8447, 0.9966], ["S", 0.3405, 0.8469, 0.1103], ["W", 0.839, 0.513, 0.0534], ["S", 0.5058, 0.1796, 0.9956], ["S", 0.5057, 0.1795, 0.1106], ["W", 0.0045, 0.8452, 0.0533], ["S", 0.6728, 0.5134, 0.996], ["S", 0.6724, 0.5132, 0.1108], ["W", 0.0057, 0.3462, 0.0532], ["S", 0.6722, 0.0131, 0.996], ["S", 0.6723, 0.0132, 0.1104], ["Be", 0.5649, 0.2302, 0.4483], ["Be", 0.5217, 0.318, 0.7281], ["O", 0.7113, 0.5953, 0.2855], ["Be", 0.192, 0.182, 0.2262], ["Si", 0.7242, 0.8272, 0.4386], ["O", 0.9027, 0.1979, 0.5909], ["O", 0.4154, 0.9879, 0.3462], ["Be", 0.0824, 0.7677, 0.2313], ["O", 0.8403, 0.5665, 0.5376], ["O", 0.5586, 0.2829, 0.7931], ["Be", 0.1245, 0.6152, 0.2967], ["Be", 0.219, 0.0398, 0.7456], ["O", 0.1889, 0.8766, 0.194], ["O", 0.4221, 0.5754, 0.6642], ["O", 0.1248, 0.6503, 0.4834], ["Si", 0.7267, 0.774, 0.7204], ["Be", 0.6779, 0.2028, 0.6949], ["Be", 0.1913, 0.0152, 0.1916], ["Be", 0.2873, 0.1897, 0.4598], ["O", 0.5781, 0.9717, 0.5364], ["Be", 0.04, 0.9455, 0.6065], ["O", 0.6207, 0.3003, 0.6917], ["Be", 0.522, 0.9431, 0.6531], ["Be", 0.5591, 0.9851, 0.7521], ["O", 0.3569, 0.8442, 0.4269], ["O", 0.9614, 0.7781, 0.2537], ["Be", 0.4211, 0.1383, 0.2454], ["Si", 0.2211, 0.808, 0.4667], ["O", 0.5084, 0.8871, 0.7092], ["O", 0.5357, 0.2452, 0.3888], ["O", 0.8393, 0.3808, 0.7976], ["Be", 0.6482, 0.4454, 0.6727], ["Be", 0.2233, 0.396, 0.303], ["Be", 0.552, 0.7092, 0.6439], ["Be", 0.0645, 0.7557, 0.3806], ["O", 0.9596, 0.0088, 0.6458], ["O", 0.8474, 0.112, 0.5014], ["O", 0.4139, 0.443, 0.3054], ["Be", 0.6324, 0.409, 0.4021], ["O", 0.5591, 0.4684, 0.7124], ["O", 0.6474, 0.9245, 0.4444], ["O", 0.1735, 0.7122, 0.3579], ["O", 0.5713, 0.0926, 0.4656], ["O", 0.9753, 0.2063, 0.703], ["O", 0.4289, 0.9944, 0.2416], ["Be", 0.5036, 0.6122, 0.4933], ["O", 0.2908, 0.4818, 0.5798], ["O", 0.3061, 0.9139, 0.5102], ["O", 0.1399, 0.4604, 0.6532], ["O", 0.0163, 0.8453, 0.8164], ["Be", 0.3955, 0.1831, 0.7885], ["O", 0.4543, 0.1231, 0.5636], ["O", 0.9508, 0.5569, 0.2954], ["O", 0.6206, 0.669, 0.4545], ["Si", 0.1751, 0.1728, 0.3767], ["Be", 0.4603, 0.5266, 0.7188], ["Be", 0.9861, 0.9302, 0.2543], ["Be", 0.8751, 0.9717, 0.5206], ["Si", 0.4504, 0.2546, 0.5375], ["Be", 0.3429, 0.0239, 0.603], ["O", 0.1863, 0.725, 0.2544], ["Si", 0.5969, 0.8508, 0.5633], ["Be", 0.2341, 0.5114, 0.7543], ["O", 0.1144, 0.0969, 0.7288], ["O", 0.7892, 0.5974, 0.8293], ["O", 0.5905, 0.4051, 0.543], ["Be", 0.2577, 0.8688, 0.6738], ["Be", 0.7744, 0.6825, 0.371], ["O", 0.1138, 0.2747, 0.5225], ["O", 0.1124, 0.842, 0.4309], ["Be", 0.7199, 0.4753, 0.5017], ["O", 0.4303, 0.222, 0.4789], ["Be", 0.5154, 0.9464, 0.4375], ["O", 0.9992, 0.6409, 0.7627], ["Be", 0.4627, 0.017, 0.5212], ["O", 0.2986, 0.4213, 0.7391], ["O", 0.9581, 0.3937, 0.5177], ["Be", 0.3169, 0.8488, 0.3719], ["Be", 0.1725, 0.9037, 0.8231], ["O", 0.3057, 0.2476, 0.5588], ["O", 0.494, 0.2198, 0.2917], ["Be", 0.1194, 0.6089, 0.6294], ["O", 0.0096, 0.0303, 0.5591], ["Be", 0.8899, 0.6649, 0.2958], ["Be", 0.3378, 0.789, 0.8022], ["O", 0.5276, 0.7024, 0.5385], ["Si", 0.6872, 0.251, 0.7946], ["O", 0.2085, 0.0331, 0.617], ["Be", 0.2563, 0.2633, 0.7171], ["O", 0.2329, 0.8003, 0.8386], ["Si", 0.0145, 0.3628, 0.6926], ["Si", 0.9053, 0.7048, 0.7907], ["Be", 0.2694, 0.4059, 0.5315], ["Si", 0.9586, 0.2561, 0.5293], ["O", 0.2016, 0.9003, 0.7228], ["Be", 0.0562, 0.1623, 0.2959], ["Si", 0.2839, 0.4516, 0.6356], ["O", 0.7046, 0.7413, 0.6611], ["Be", 0.576, 0.5113, 0.3196], ["Be", 0.9668, 0.4901, 0.7717], ["O", 0.1202, 0.2546, 0.3426], ["Be", 0.2122, 0.5716, 0.3644], ["Si", 0.7906, 0.2381, 0.6183], ["Be", 0.0386, 0.5527, 0.5252], ["O", 0.2765, 0.533, 0.4032], ["Be", 0.043, 0.9544, 0.4476], ["O", 0.4734, 0.9173, 0.8961], ["O", 0.2767, 0.1248, 0.3498], ["O", 0.161, 0.2741, 0.2583], ["Be", 0.1366, 0.1407, 0.5282], ["O", 0.2589, 0.2955, 0.6533], ["O", 0.3197, 0.1588, 0.2124], ["O", 0.4902, 0.92, 0.8012], ["O", 0.0672, 0.45, 0.7442], ["O", 0.1549, 0.0719, 0.4815], ["O", 0.3834, 0.9479, 0.6403], ["O", 0.6654, 0.1529, 0.8462], ["O", 0.9643, 0.9981, 0.3014], ["Be", 0.1065, 0.7387, 0.722], ["O", 0.0646, 0.616, 0.5806], ["O", 0.2723, 0.0511, 0.805], ["Be", 0.5423, 0.9898, 0.8506], ["O", 0.7397, 0.3162, 0.5845], ["Si", 0.4348, 0.1448, 0.3441], ["O", 0.8193, 0.9439, 0.7292], ["O", 0.361, 0.2086, 0.7349], ["O", 0.8736, 0.8958, 0.4707], ["O", 0.1514, 0.7032, 0.6734], ["O", 0.3179, 0.6696, 0.7674], ["O", 0.0398, 0.0229, 0.3943], ["O", 0.9316, 0.7447, 0.3521], ["O", 0.2673, 0.2793, 0.4204], ["O", 0.3668, 0.4697, 0.4874], ["O", 0.673, 0.1051, 0.6508], ["Be", 0.8987, 0.0379, 0.5969], ["Be", 0.7983, 0.6916, 0.6291], ["Be", 0.7289, 0.452, 0.5794], ["Be", 0.6846, 0.0484, 0.4886], ["Be", 0.3032, 0.4414, 0.4347], ["O", 0.6695, 0.1437, 0.7498], ["Be", 0.9305, 0.9185, 0.3541], ["Be", 0.2915, 0.858, 0.2277], ["O", 0.8723, 0.3455, 0.668], ["O", 0.5664, 0.6969, 0.7428], ["O", 0.54, 0.8292, 0.6201], ["O", 0.0671, 0.0319, 0.2118], ["Be", 0.2526, 0.1889, 0.613], ["Si", 0.9674, 0.0558, 0.7022], ["O", 0.9445, 0.7793, 0.6058], ["O", 0.824, 0.716, 0.7422], ["O", 0.182, 0.5139, 0.3111], ["Be", 0.4601, 0.7515, 0.7385], ["O", 0.6522, 0.5293, 0.3696], ["O", 0.6859, 0.3977, 0.4526], ["O", 0.7668, 0.9158, 0.5674], ["Be", 0.9562, 0.6675, 0.5736], ["O", 0.7729, 0.8232, 0.3812], ["O", 0.7285, 0.5312, 0.6286], ["H", 0.4005, 0.366, 0.2844], ["H", 0.4627, 0.9853, 0.2736], ["H", 0.8875, 0.4588, 0.3004], ["H", 0.7029, 0.6226, 0.2528], ["H", 0.5115, 0.9462, 0.9284], ["H", 0.7069, 0.5173, 0.8159], ["H", 0.7067, 0.2063, 0.8757], ["H", 0.2857, 0.8302, 0.8695]]}, "structure_after_r2scan": {"lattice_angstrom": [[10.97, 0.0, 0.0], [-5.485, 9.5, 0.0], [0.0, 0.0, 27.23]], "sites_fractional": [["W", 0.1737, 0.6826, 0.053], ["S", 0.8413, 0.3502, 0.9945], ["S", 0.8415, 0.3501, 0.1099], ["W", 0.3428, 0.0171, 0.0523], ["S", 0.0082, 0.6831, 0.9948], ["S", 0.0066, 0.6825, 0.1102], ["W", 0.175, 0.1855, 0.0514], ["S", 0.8417, 0.8498, 0.9945], ["S", 0.8414, 0.8501, 0.1101], ["W", 0.3418, 0.5172, 0.0521], ["S", 0.0076, 0.1837, 0.9941], ["S", 0.0085, 0.1838, 0.1098], ["W", 0.5082, 0.8496, 0.0522], ["S", 0.1746, 0.5172, 0.9948], ["S", 0.1746, 0.5157, 0.1102], ["W", 0.5079, 0.3499, 0.0522], ["S", 0.1751, 0.0166, 0.9946], ["S", 0.1757, 0.0196, 0.1078], ["W", 0.6749, 0.6836, 0.0522], ["S", 0.3424, 0.3515, 0.9942], ["S", 0.3414, 0.3507, 0.1097], ["W", 0.8423, 0.0168, 0.0522], ["S", 0.5084, 0.6836, 0.9944], ["S", 0.5083, 0.6835, 0.1099], ["W", 0.675, 0.1838, 0.0523], ["S", 0.3388, 0.8481, 0.9957], ["S", 0.3428, 0.8498, 0.1099], ["W", 0.8412, 0.5167, 0.0522], ["S", 0.5085, 0.1835, 0.9944], ["S", 0.5089, 0.1839, 0.1101], ["W", 0.0073, 0.8492, 0.0523], ["S", 0.6747, 0.5168, 0.9946], ["S", 0.6744, 0.5166, 0.1099], ["W", 0.0079, 0.3498, 0.0522], ["S", 0.6756, 0.0173, 0.9948], ["S", 0.6753, 0.0168, 0.1098], ["Be", 0.565, 0.2301, 0.4487], ["Be", 0.5181, 0.3151, 0.7279], ["O", 0.7123, 0.5942, 0.2858], ["Be", 0.1898, 0.1819, 0.2265], ["Si", 0.7245, 0.8258, 0.4391], ["O", 0.9041, 0.1989, 0.591], ["O", 0.4145, 0.9879, 0.346], ["Be", 0.0869, 0.7696, 0.2324], ["O", 0.8347, 0.5692, 0.5382], ["O", 0.5554, 0.2781, 0.7934], ["Be", 0.1284, 0.6176, 0.2976], ["Be", 0.2155, 0.0382, 0.7463], ["O", 0.1913, 0.8775, 0.1938], ["O", 0.4212, 0.5722, 0.6633], ["O", 0.1315, 0.6496, 0.4836], ["Si", 0.7249, 0.7734, 0.72], ["Be", 0.6745, 0.1995, 0.6947], ["Be", 0.1924, 0.0154, 0.1939], ["Be", 0.2876, 0.1885, 0.4599], ["O", 0.5777, 0.97, 0.5368], ["Be", 0.0395, 0.9438, 0.6069], ["O", 0.6163, 0.296, 0.6916], ["Be", 0.521, 0.9413, 0.6529], ["Be", 0.5602, 0.9837, 0.752], ["O", 0.3579, 0.8459, 0.427], ["O", 0.9648, 0.7787, 0.2545], ["Be", 0.4236, 0.1416, 0.2456], ["Si", 0.2231, 0.808, 0.467], ["O", 0.5084, 0.8865, 0.7091], ["O", 0.5351, 0.2442, 0.3894], ["O", 0.8367, 0.3801, 0.7977], ["Be", 0.6467, 0.4431, 0.6733], ["Be", 0.226, 0.3965, 0.3025], ["Be", 0.5508, 0.7065, 0.6431], ["Be", 0.0634, 0.7522, 0.381], ["O", 0.9575, 0.0079, 0.6464], ["O", 0.8474, 0.1121, 0.5016], ["O", 0.4133, 0.4396, 0.305], ["Be", 0.6305, 0.4083, 0.4027], ["O", 0.5574, 0.4662, 0.7129], ["O", 0.6477, 0.9232, 0.445], ["O", 0.1741, 0.7112, 0.3582], ["O", 0.5731, 0.0932, 0.4662], ["O", 0.9738, 0.2064, 0.7033], ["O", 0.4339, 0.9996, 0.2403], ["Be", 0.5053, 0.6107, 0.4944], ["O", 0.283, 0.4799, 0.5795], ["O", 0.3071, 0.9134, 0.511], ["O", 0.1394, 0.4607, 0.6542], ["O", 0.0124, 0.8422, 0.8176], ["Be", 0.3921, 0.1809, 0.7892], ["O", 0.4544, 0.1227, 0.5646], ["O", 0.9545, 0.5566, 0.2942], ["O", 0.6219, 0.6678, 0.4555], ["Si", 0.1751, 0.1727, 0.377], ["Be", 0.4581, 0.5244, 0.7184], ["Be", 0.9855, 0.9289, 0.2551], ["Be", 0.876, 0.9698, 0.5212], ["Si", 0.4484, 0.2529, 0.5382], ["Be", 0.3419, 0.0225, 0.6035], ["O", 0.1926, 0.7304, 0.2559], ["Si", 0.597, 0.8493, 0.5635], ["Be", 0.2313, 0.5102, 0.7538], ["O", 0.1106, 0.0949, 0.7297], ["O", 0.7839, 0.5962, 0.8289], ["O", 0.5866, 0.4044, 0.5442], ["Be", 0.256, 0.8681, 0.6744], ["Be", 0.7739, 0.6809, 0.3711], ["O", 0.1136, 0.2733, 0.5214], ["O", 0.1122, 0.8397, 0.4316], ["Be", 0.7159, 0.4764, 0.5023], ["O", 0.4297, 0.2199, 0.4797], ["Be", 0.5162, 0.9465, 0.4379], ["O", 0.9961, 0.6396, 0.7629], ["Be", 0.4632, 0.0162, 0.5218], ["O", 0.2965, 0.4205, 0.739], ["O", 0.9615, 0.3953, 0.5181], ["Be", 0.3169, 0.8487, 0.3718], ["Be", 0.1692, 0.9015, 0.8235], ["O", 0.3035, 0.245, 0.5596], ["O", 0.495, 0.2219, 0.2923], ["Be", 0.1183, 0.6087, 0.6296], ["O", 0.0105, 0.0307, 0.5599], ["Be", 0.8916, 0.6633, 0.2962], ["Be", 0.3352, 0.7873, 0.8016], ["O", 0.5285, 0.6989, 0.5402], ["Si", 0.6857, 0.2488, 0.7947], ["O", 0.2074, 0.0315, 0.6181], ["Be", 0.2534, 0.2628, 0.7174], ["O", 0.2313, 0.7995, 0.838], ["Si", 0.0123, 0.3626, 0.6928], ["Si", 0.9022, 0.7033, 0.7907], ["Be", 0.2669, 0.4066, 0.5308], ["Si", 0.9592, 0.2561, 0.529], ["O", 0.2001, 0.8989, 0.7239], ["Be", 0.0549, 0.1627, 0.2962], ["Si", 0.2806, 0.4498, 0.6352], ["O", 0.7034, 0.7399, 0.6608], ["Be", 0.5757, 0.5098, 0.3195], ["Be", 0.9646, 0.489, 0.772], ["O", 0.1204, 0.2543, 0.3429], ["Be", 0.2162, 0.5705, 0.3644], ["Si", 0.7908, 0.2389, 0.618], ["Be", 0.0491, 0.5534, 0.5255], ["O", 0.2804, 0.5336, 0.4034], ["Be", 0.0444, 0.9525, 0.4478], ["O", 0.4673, 0.9128, 0.8947], ["O", 0.2769, 0.1256, 0.3498], ["O", 0.1579, 0.2737, 0.2582], ["Be", 0.1365, 0.1395, 0.528], ["O", 0.2545, 0.2934, 0.6532], ["O", 0.3194, 0.1606, 0.2135], ["O", 0.489, 0.9176, 0.8007], ["O", 0.0644, 0.4488, 0.7447], ["O", 0.1558, 0.0701, 0.4819], ["O", 0.3822, 0.9466, 0.6409], ["O", 0.6645, 0.1494, 0.8459], ["O", 0.9636, 0.9982, 0.3019], ["Be", 0.1039, 0.7375, 0.7223], ["O", 0.064, 0.6152, 0.5805], ["O", 0.2682, 0.0497, 0.8057], ["Be", 0.5418, 0.987, 0.8501], ["O", 0.7401, 0.3169, 0.5841], ["Si", 0.4348, 0.1449, 0.3445], ["O", 0.8161, 0.9434, 0.7295], ["O", 0.3578, 0.2075, 0.7354], ["O", 0.8739, 0.8949, 0.4713], ["O", 0.1491, 0.7022, 0.6738], ["O", 0.3158, 0.6688, 0.7665], ["O", 0.0404, 0.0223, 0.3947], ["O", 0.9303, 0.7394, 0.3528], ["O", 0.2677, 0.2786, 0.4209], ["O", 0.3676, 0.4692, 0.4878], ["O", 0.6736, 0.1049, 0.6504], ["Be", 0.8984, 0.0381, 0.5972], ["Be", 0.7983, 0.6905, 0.6296], ["Be", 0.7271, 0.4522, 0.5796], ["Be", 0.6854, 0.0477, 0.4888], ["Be", 0.3053, 0.4409, 0.4347], ["O", 0.6692, 0.1424, 0.7497], ["Be", 0.93, 0.9212, 0.3546], ["Be", 0.2954, 0.8619, 0.2283], ["O", 0.8718, 0.3467, 0.6678], ["O", 0.5645, 0.6953, 0.7423], ["O", 0.5395, 0.8281, 0.6203], ["O", 0.0667, 0.0308, 0.2123], ["Be", 0.2494, 0.1866, 0.6132], ["Si", 0.9647, 0.0553, 0.7027], ["O", 0.9444, 0.7783, 0.6063], ["O", 0.8234, 0.7171, 0.742], ["O", 0.187, 0.5156, 0.3109], ["Be", 0.4587, 0.7504, 0.7381], ["O", 0.6496, 0.5282, 0.3701], ["O", 0.6849, 0.3983, 0.4534], ["O", 0.767, 0.9157, 0.5678], ["Be", 0.9544, 0.6662, 0.573], ["O", 0.7734, 0.8229, 0.3816], ["O", 0.7289, 0.53, 0.6298], ["H", 0.4013, 0.3597, 0.2858], ["H", 0.4738, 0.9922, 0.2712], ["H", 0.8936, 0.4591, 0.3018], ["H", 0.7033, 0.6177, 0.2525], ["H", 0.4968, 0.9451, 0.9275], ["H", 0.7009, 0.5175, 0.8152], ["H", 0.7113, 0.2011, 0.8752], ["H", 0.2866, 0.8306, 0.8685]]}, "definitions": "The barrier for holes is the channel's valence edge less the insulator's, and that for electrons is the insulator's conduction edge less the channel's. By our own rule, the glass's valence edge passes over one filled level for every 20 anions, which in oxides usually puts it 0.2 to 0.7 eV under the highest, and with nitrogen can put it further. Its conduction edge passes over up to as many empty levels that are spread over fewer than ten atoms.", "run_times": ["r²SCAN and HSE06 on the channel in our DFT code, 2 runs (3 to 12 atoms): 22 to 28 s each on 16 vCPUs (AMD EPYC, Intel Xeon).", "melt, quench and vibrations of the glass with PET-MAD, 6 runs (143 atoms): 2,353 to 3,556 s each on 4 vCPUs (AMD EPYC).", "r²SCAN relaxation of the glass in our DFT code, 6 runs (143 atoms): 131 to 321 s each on 16 vCPUs (AMD EPYC, Intel Xeon).", "levels of the glass in our DFT code, once with HSE06 and twice with dielectric-dependent PBE0, 6 runs (143 atoms): 154 to 404 s each on 16 vCPUs (AMD EPYC, Intel Xeon).", "melt and quench of the film with PET-MAD, 16 runs (166 atoms): 2,643 to 6,066 s each on 4 vCPUs (AMD EPYC).", "relaxation of the sheet on the film with PET-MAD and D3, 16 runs (202 atoms): 219 to 972 s each on 4 vCPUs (AMD EPYC, Intel Xeon).", "r²SCAN+rVV10 relaxation of the stack in our DFT code, 16 runs (202 atoms): 45 to 207 s each on 16 vCPUs (AMD EPYC, Intel Xeon)."]}